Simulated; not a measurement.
{"fragment": "CH3NC(CH3)NCH", "formula": "C4H7N2", "face": "Ir(111)", "about": "Part of a network of reactions for the thermal atomic layer deposition of Ir on itself. The slab was cut from the crystal at rev-vdW-DF2's lattice (a = 3.859 Å), and is 11.1 Å thick, with its lowest 67% of atoms held. In rev-vdW-DF2's tests of this slab with Cl, CO and an adatom, a finer k-mesh than the energies' moved an energy of adsorption by up to 0.02 eV (1.0%), a wider cell (where the site was the same) by 0.05 eV (2.3%), and more held layers by 0.06 eV (2.9%), where the percentages are of those energies' mean size.", "method": "Plane-wave PAW DFT. rev-vdW-DF2 made the structures and vibrations, from starts that learned potentials proposed, and r²SCAN+rVV10, optB88-vdW and RPBE are single points on those structures. optB88-vdW is close kin to rev-vdW-DF2, so their agreement shows little, and RPBE has no dispersion, so it binds large fragments too weakly. A star marks what is adsorbed. Each fragment is alone in its cell on a clean face, where a film that grows is crowded and rough. Energies are electronic, with no zero-point energy unless they say so. The slab is Ir96, with its lowest 64 atoms held, in a cell of 1.03 nm² by 30 Å, with a dipole correction. Its k-mesh is 2×2 shifted for structures and 3×3 shifted for energies, which are extrapolated from a Gaussian smearing of 0.2 eV. Each energy had a search for lower electronic states. rev-vdW-DF2's also tested for a magnet, and the other methods have spin only where it found one. Free molecules and solids were relaxed in rev-vdW-DF2 too, in cells and meshes of their own, and each method has one cutoff for them and the slab. Atoms count as bonded within 1.22 times the sum of their covalent radii plus 0.1 Å, and hollows of different stacking aren't told apart. Wavenumbers are with the slab held still, so by the reduced mass the stretch of a bond to one of its atoms is too low, by up to about half where that atom is much the lighter.", "search": "The learned potential PET-MAD relaxed 112 starts, which were made by docking it at random sites. It then tried 96 changes to the lowest. Another learned potential relaxed 144 more starts. DFT relaxed 5 of the proposed structures.", "known_errors": ["Against 9 binding energies of H, O and small molecules on Ru, Rh and Ir, derived from measurements, the mean absolute error was 0.33 eV (29% of the mean size) in rev-vdW-DF2, 0.49 (43%) in r²SCAN+rVV10, 0.33 (29%) in optB88-vdW and 0.29 (25%) in RPBE. In rev-vdW-DF2, all of them were too strong. RPBE's error is mostly that of NH₃ and two alkanes, which it binds too weakly or not at all. In rev-vdW-DF2, 7 differences between them of over 0.2 eV (0.61 on average) were 25% off, and 100% had the right sign. So rev-vdW-DF2 missed our pass mark (0.2 eV and 25%, with differences under 50% off and 85% right in sign). Trends between faces are barely tested. No measured case had a halogen, a precursor or a large ligand, or was on Mo or a compound.", "A random 75 early fragments were searched again, about three times as hard and from another seed. In rev-vdW-DF2 that found a state over 0.1 eV lower (3% of a mean formation energy) in 6 of them, by at most 0.8 eV. The larger ones among them had had about 50 to 65 starts on PET-MAD, where later ones have 112."], "first_starts_that_became_something_else_on_PET-MAD": {"CH3CNCH3* + HCN*": 1, "cyclo[C(CH3)N(CH3)CHN]*": 1}, "formation_energy_eV": {"reaction": "4 CH4(g) + 2 NH3(g) → CH3NC(CH3)NCH* + 7.5 H2(g)", "rev-vdW-DF2": 3.44, "r²SCAN+rVV10": 3.81, "optB88-vdW": 3.46, "RPBE": 5.7, "range": "2.26 eV, 55% of their mean size (0.37 eV without RPBE)", "signs": "agree"}, "in_rev-vdW-DF2": {"bonded": "C to 2 Ir; N to 2 Ir; N to 1 Ir", "bonds_to_the_slab_Å": {"C1–Ir(s)": [2.01, 2.17], "N3–Ir(s)": [2.08, 2.25], "N9–Ir(s)": [2.07]}, "own_bonds_Å": {"C1–N3": 1.39, "N3–C4": 1.39, "C4–C5": 1.5, "C4–N9": 1.31, "N9–C10": 1.46}, "bader_charge_e": -0.33, "bader_charges_e": {"C1": 0.18, "N3": -1.08, "C4": 0.99, "C5": 0.03, "N9": -1.07, "C10": 0.33}, "work_function_eV": {"clean": 5.75, "with_it": 4.02}, "d_band_centre_of_the_bonded_atoms_when_clean_eV": -2.13, "largest_move_of_a_slab_atom_Å": 0.13, "wavenumbers_cm-1": "72 90 117 127 159 182 267 291 322 340 369 524 543 591 672 763 816 953 999 1049 1084 1119 1175 1186 1278 1354 1378 1405 1418 1432 1445 1550 2922 2954 2972 3006 3015 3028 3055", "poses_and_their_eV_above_it_on_the_structures_mesh": [["C to 2 Ir; N to 1 Ir (×2)", -0.03], ["C to 2 Ir; N to 2 Ir; N to 1 Ir", 0.0], ["C to 2 Ir; N to 1 Ir (×2)", 0.27], ["C to 1 Ir (×2); N to 2 Ir", 0.41], ["C to 1 Ir; N to 1 Ir (×2)", 0.41]], "structure_Å": "C1 0.00 0.00 1.67; H2 -0.54 0.35 2.56; N3 1.39 0.01 1.70; C4 2.22 0.60 2.64; C5 1.87 0.48 4.09; H6 2.69 0.01 4.66; H7 0.97 -0.15 4.21; H8 1.67 1.46 4.54; N9 3.27 1.22 2.16; C10 4.27 1.81 3.04; H11 4.04 1.65 4.10; H12 4.32 2.89 2.83; H13 5.25 1.38 2.80; Ir(s) 0.60 1.37 0.10; Ir(s) -0.73 -1.04 0.10; Ir(s) 2.07 -1.05 0.04; Ir(s) 3.47 1.36 0.11"}, "run_times": ["a search for a fragment's poses with the learned potential PET-MAD (109 atoms): 762 s on 16 vCPUs (Intel Xeon).", "relaxations with a learned potential, and not DFT (109 atoms): 18 s on one shared H100.", "rev-vdW-DF2 relaxation of a slab, 6 runs (96 to 109 atoms): 58 to 1,090 s each on 16 vCPUs (AMD EPYC, Intel Xeon).", "rev-vdW-DF2 single point on a slab, with a search for lower electronic states, 4 runs (96 to 109 atoms): 37 to 1,151 s each on 16 vCPUs (AMD EPYC, Intel Xeon).", "r²SCAN+rVV10 single point on a slab, with a search for lower electronic states, 2 runs (96 to 109 atoms): 276 to 715 s each on 16 vCPUs (AMD EPYC, Intel Xeon).", "optB88-vdW single point on a slab, with a search for lower electronic states, 2 runs (96 to 109 atoms): 70 to 213 s each on 16 vCPUs (AMD EPYC, Intel Xeon).", "RPBE single point on a slab, with a search for lower electronic states, 2 runs (96 to 109 atoms): 52 to 92 s each on 16 vCPUs (AMD EPYC, Intel Xeon).", "rev-vdW-DF2 force constants of an adsorbate by finite differences in the DFT code, 3 runs (109 atoms): 820 to 1,546 s each on 16 vCPUs (Intel Xeon)."]}